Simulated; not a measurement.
{"formula": "In2GeS4", "space_group": "Pnma", "property": "point defect", "of": {"defect": "In vacancy", "site": ["In", "4c", 0.1247, 0.25, 0.6371]}, "method": {"name": "HSE06 supercell at one k-point, with the atoms held where r²SCAN left them after a search in PBEsol, and corrected for its size", "program": "VASP 6.6.1, with our DFT code for the band gap and the permittivities, and pydefect 0.10.1 for the correction"}, "notes": ["At a charge of −1 or above, the vacancy's holes can bond the anions around it in many ways. So further starting structures brought those anions together, or moved one towards the empty site. The most promising new structures, if any, were also relaxed in r²SCAN, and count where it finds them clearly lower. A still lower one isn't ruled out.", "Only the nearest neighbours are listed, so longer bonds may be left out."], "caution": "Some of these results are doubtful; see the notes after them.", "values": {"host_band_gap_eV": 1.29, "stable_charges": null, "transition_levels": [{"charges": "0/-1", "above_valence_band_eV": null, "below_conduction_band_eV": null}, {"charges": "-1/-3", "above_valence_band_eV": null, "below_conduction_band_eV": null}]}, "structure": {"cell": {"a": 12.707, "b": 3.891, "c": 12.839}, "sites": [["In", "4c", 0.0711, 0.25, 0.0955], ["In", "4c", 0.1247, 0.25, 0.6371], ["Ge", "4c", 0.3189, 0.25, 0.8662], ["S", "4c", 0.0889, 0.25, 0.4478], ["S", "4c", 0.265, 0.25, 0.1877], ["S", "4c", 0.3803, 0.25, 0.4741], ["S", "4c", 0.4673, 0.25, 0.7421]], "relaxed_in": "r²SCAN", "starting_structure": "a guess, made by putting other elements into another crystal's structure, and relaxing or resizing it with learned potentials"}, "ground_state": {"method": "r²SCAN", "program": "our DFT code", "energy_above_hull_meV_per_atom": 43, "magnetic_order": "none"}, "notes_on_the_results": {"notes": ["Charges from +1 to −3 were calculated, in a supercell of 84 atoms whose images lie 11.7 Å apart. There, at one mean-value k-point, away from Γ, VASP relaxed 26 defect structures with PBEsol, and then, with r²SCAN, the best at each charge that the defect held. A relaxation stops, often at its first step in the second functional, once it is predicted to gain under 4 meV more in the first or 8 meV in the second, and that gain is counted. One that runs out of steps may have up to 50 meV left. The size correction (after Kumagai and Oba) uses a static permittivity of 13 to 21 by axis. Of two sites it is on the one that is lowest at a charge of −3, by 0.95 eV in PBEsol. Its other charges were started only there, and on another site its levels may differ.", "VASP then ran HSE06 on four of the defect's structures and on the perfect cell, with the atoms held. Those are the states that were stable in r²SCAN or might become so, and the hybrid hasn't tested any other charge. The valence-band top is the perfect cell's highest level, moved by r²SCAN's step from its k-point to the true top, and the gap of 1.3 eV is HSE06's by our DFT code.", "A carrier is widely spread in the hybrid. In so small a cell its exchange with itself and the size correction then make its level too deep, so that isn't settled. In our tests such acceptors came out 0.15 to 0.35 eV deeper than measured.", "A charge of +1 isn't counted, since its last carriers may belong to the host, and stay near the defect only in so small a cell. But it may be a real state of the defect.", "As the Fermi level rises through the gap, the defect's charge seems to go from +1 to 0, then −1, then −3. (+1/0) isn't settled, and came out 0.14 eV above the valence-band top and 1.15 eV below the conduction-band bottom. (0/−1) isn't settled, and came out 0.22 eV above the valence-band top and 1.07 eV below the conduction-band bottom. (−1/−3) isn't settled: at a charge of −2, the search for a trapped hole found only one that has at most a quarter of its orbital on any one atom, and whose depth this method can't give. Whatever that state's energy, the charges −1 and −3 cross 0.60 eV above the valence-band top and 0.69 eV below the conduction-band bottom. The charge of −1 may not be stable at all, since the state at a charge of −2 may lie lower.", "Counting from the valence-band top, the study from r²SCAN's energies, in the same gap, has (+1/−1) at 0.14 eV; (−1/−3) unsettled at 0.51 eV. Not all of that study's levels are settled.", "At a charge of −3, its 4 nearest S (at first 2.47 to 2.53 Å away) move about 0.1 Å outwards. At a charge of −1, one S atom nearby moves 1.4 Å towards the site, and then has 1 S at 2.06 Å and 1 Ge at 2.43 Å. At a charge of 0, with one unpaired electron and 47% of the atoms' spin on one S and one Ge, one S atom nearby moves 1.4 Å, and then has 1 S at 2.03 Å and 1 Ge at 2.39 Å. At a charge of +1, one S atom nearby moves 2.2 Å, into the empty site, and then has 2 S at 2.09 Å.", "At a charge of 0 a carrier has a wide orbital, which in so small a cell gains up to 0.07 eV too much by exchange with itself, so it may be bound that much less.", "The study in r²SCAN has these doubts, which the hybrid hasn't tested. With the Fermi level at the valence-band top, Ge on In's site and a distant vacancy of Ge together cost 0.8 eV less, so there this vacancy may turn into such a pair.", "The remaining notes are on the crystal's structure and ground state.", "At its size, the gap in r²SCAN is typically 20 to 40% too narrow, by our tests, and can be under half the real one."], "on_the_method": {"known_error": "This sort of defect wasn't checked systematically, but donors' levels deeper than 0.1 eV were 0.3 eV from measured ones on average, and anion vacancies' 0.5 eV."}}, "run_times": {"this_property": ["Our DFT code, r²SCAN single point (28 atoms, 20 k-points): 21 s on 4 vCPUs (AMD EPYC).", "Our DFT code, HSE06 single point (28 atoms, 24 k-points): 3.4 min on 32 vCPUs (AMD EPYC).", "Our DFT code, r²SCAN single point with band energies (28 atoms, 32 k-points, bands at 4 k-points): 24 s on 4 vCPUs (AMD EPYC).", "Our DFT code, r²SCAN DFPT Γ-point phonons, permittivity and Born charges with their ground state (28 atoms, 40 k-points, 176-point k-mesh for the density and further k-points of its own for the field's response): 5.3 min on 16 vCPUs (AMD EPYC).", "pydefect, finite-size charge corrections, 40 runs: 2 to 5 s each on 4 vCPUs, summing to 1.9 min.", "Its runs, timed or not, include those on the perfect crystal, and the semilocal search for the defect's structures."]}}